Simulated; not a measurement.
{"formula": "PrNdN2", "space_group": "R-3m", "property": "band gap", "method": {"name": "HSE06, without phonons or spin–orbit coupling", "program": "our DFT code", "known_error": "In our tests on six semiconductors with 4f electrons in the core, HSE06's gap was narrower than the measured one, mostly an edge of absorption, by 0.35 eV on average and by up to 0.6."}, "notes": ["Real 4f levels can lie within the gap, and absorb light below it.", "Coordinates of k are in the reciprocal axes of the conventional cell.", "The remaining notes are on the crystal's structure and ground state.", "Pr and Nd are calculated as trivalent, with their 4f electrons held in the core, so those moments and levels are left out. Their PAW files are pslibrary's, regenerated with an added f projector that was set by agreement with VASP."], "structure": {"cell": {"a": 3.668, "c": 17.965}, "sites": [["Pr", "3a", 0, 0, 0], ["Nd", "3b", 0, 0, 0.5], ["N", "6c", 0, 0, 0.2491]], "relaxed_in": "r²SCAN", "starting_structure": "a calculated one from the Alexandria database"}, "values": {"band_gap_eV": 0.56, "gap_type": "indirect", "valence_top_at": "Γ", "conduction_bottom_at": "zone-boundary point k = (0, 0.5, 1)", "least_direct_gap_eV": 0.67, "least_direct_gap_at": "zone-boundary point k = (0, 0.5, 1)"}, "ground_state": {"method": "r²SCAN", "program": "our DFT code", "energy_above_hull_meV_per_atom": 2, "band_gap_eV": 0.11, "magnetic_order_without_4f_moments": "none"}, "run_times": {"this_property": ["Our DFT code, HSE06 single point (4 atoms, 256 k-points): 24 s on 16 vCPUs (Intel Xeon).", "Our DFT code, HSE06 single point with band energies (4 atoms, 256 k-points, bands at 5 k-points): 38 s on 16 vCPUs (AMD EPYC).", "Together these used 17 vCPU-minutes."]}}